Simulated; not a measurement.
{"step": "O–H → H on another O, sought towards the channel's middle, in a cell of charge +1", "site": "one of the stack's own O atoms", "place": "4.0 Å into the amorphous InGa₃Zn₂O₈ from interface 2, amorphous InGa₃Zn₂O₈ over amorphous HfO₂", "stack": "amorphous HfO₂ on amorphous InGa₃Zn₂O₈", "series": ["a proton's hop in amorphous InGa₃Zn₂O₈, towards the channel's middle, in a stack of amorphous HfO₂ on amorphous InGa₃Zn₂O₈, by its depth at interface 2, amorphous InGa₃Zn₂O₈ over amorphous HfO₂"], "model": "The clean cell has 260 atoms and is 11.0 × 11.0 Å in the plane. It repeats 14 Å of amorphous InGa₃Zn₂O₈ and 12 Å of amorphous HfO₂, with no vacuum. The periodic stack has 14 Å of amorphous InGa₃Zn₂O₈ and 12 Å of amorphous HfO₂, with two abrupt interfaces and no hydrogen. Both glasses were melted and quenched together, with walls to keep their cations from mixing, on the learned potential NEP89, and then annealed on the learned potential PET-MAD, while a restraint kept the layers from polarising along the normal. This one was chosen from 8 that r²SCAN relaxed, by their energies, gaps, built-in fields and odd coordinations. It was quenched as InGaZnO₄, and Ga then replaced half of the In, evenly in depth and on the sites with fewer neighbours. r²SCAN aged it by keeping whichever of 601 local disturbances lowered it, and relaxed its atoms and its period at a fixed area. The glass rearranged on that replacement, with atoms moving by up to 2.3 Å, so a site may have other neighbours than in the InGaZnO₄ stack. It is one model of many possible local structures.", "method": "Plane-wave PAW DFT in our DFT code, with waves that fade out about a cutoff of 510 eV and end at 561, the one k-point (¼, ¼, ¼) and 0.01 eV of Gaussian smearing. A model of springs sketched routes for this step, with its possible partners and the sides from which they meet. A learned potential followed those, and proposed 2 routes. The meta-GGA r²SCAN took a single point at each one's top, and relaxed the ends of each, with all atoms free in a fixed lattice. It ran a climbing-image nudged elastic band of five inner images on 2 of them, and the one with about the lowest top is given, with a preference for the named bonds and for low ends. The screened hybrid HSE06 then relaxed that route's ends and band again. The values in the double range-separated hybrid HISS are single points on HSE06's structures. A charge's periodic images are removed by this study's own solution of Komsa and Pasquarello's model for layered dielectrics. A band edge is the bulk's in the same functional, lined up by the potential in its layer. Every functional's start, top and end were solved with a search for lower electronic states. This is one step at one site of one model, and another mechanism can be lower. The energies have no vibrations, tunnelling or temperature.", "known_errors": "Against 10 measured activation energies of H₂'s reaction with dangling bonds and of the H's loss, with zero-point terms, HSE06 was 0.35 eV off on average (16% of their size). That missed our marks, but beat predicting no change between like cases. The others' mean misses were: HISS 0.36 eV (17%), r²SCAN 0.39 eV (18%). At the Si and Ge of a channel, its barriers counted from H₂ in the gas were on average 0.33 eV too low (21%), and its energies to free an H atom 0.48 eV too high (18%). Some of the measured barriers count from H₂ dissolved in the oxide, which could move that first error by 0.1 eV (6%) either way. Those are all in Si, SiGe, SiC or SiO₂, and no other material's, passivant's or step's energy was checked. In 162 cases drawn at random, a wider search from another seed found a top over 0.1 eV lower in r²SCAN for 11, by up to 1.05 eV (65% of its barrier). In 124 cases, VASP's r²SCAN barrier on the same structures differed by 0.01 eV on average (0.9%).", "notes": ["In r²SCAN an atom over 5 Å away moves by over 0.4 Å between the ends, so the energies may include a change in the stack itself.", "In r²SCAN another route's end, with the products placed otherwise, lies 0.08 eV under this one's, so the barrier from there is that much higher.", "The two paths differ in whether Ga7–O107 changes, so some of the functionals' spread may come from that."], "conventions": "The reaction energy is the end's less the start's. Each is this route's own local minimum, with the reactants or the products side by side, and their lowest form can lie well under it. Atoms keep their numbers in the clean stack, but for added ones and the site's own H, which follow those, and z runs across the layers. Each near atom is given in one periodic image, so a bond may cross the cell's edge. An IAO charge is an atom's charge in our DFT code's intrinsic atomic orbitals. This thin cell's gap is wider than the bulk's, so it can hold a carrier on atoms that it would leave in a thick layer.", "bonds_in_HSE06": {"broken": ["Ga1–O93", "In25–O116", "Ga40–O123", "Zn52–O124", "Zn56–O116", "O93–H261"], "formed": ["Ga6–O93", "Ga13–O231", "In25–O69", "Ga30–O83", "In32–O93", "Zn43–O96", "Zn56–O260", "O116–H261"]}, "barrier_eV": {"HSE06": 1.16, "HISS": 1.27, "r²SCAN": 1.08}, "reverse_barrier_eV": {"HSE06": 0.21, "HISS": 0.19, "r²SCAN": 0.26}, "reaction_energy_eV": {"HSE06": 0.95, "HISS": 1.08, "r²SCAN": 0.82}, "agreement_of_the_functionals": {"spread_of_the_barrier": "0.19 eV, or 16% of HSE06's barrier", "all_give_the_reaction_energy_one_sign": true}, "paths": {"HSE06": {"distance_along_it_angstrom": [0.0, 1.03, 2.07, 3.05, 3.78, 4.54, 5.23], "uncorrected_energy_eV": [0.0, 0.18, 0.5, 1.14, 1.07, 0.99, 0.93], "lengths_angstrom": {"Ga1–O93": [2.1, 2.7, 3.09, 3.43, 3.59, 3.63, 3.65], "Ga6–O93": [4.04, 3.48, 3.06, 2.54, 2.22, 2.18, 2.16], "Ga13–O231": [3.04, 2.84, 2.74, 2.51, 2.28, 2.22, 2.19], "In25–O69": [3.31, 3.4, 3.41, 3.25, 3.1, 2.82, 2.37], "In25–O116": [2.29, 2.24, 2.26, 2.41, 2.47, 2.52, 2.74], "Ga30–O83": [2.58, 2.59, 2.54, 2.43, 2.4, 2.32, 2.25], "In32–O93": [3.52, 3.24, 3.11, 2.81, 2.34, 2.29, 2.26], "Ga40–O123": [2.05, 2.11, 2.16, 2.22, 2.27, 2.31, 2.51], "Zn43–O96": [2.64, 2.75, 2.77, 2.74, 2.65, 2.5, 2.21], "Zn52–O124": [2.06, 2.2, 2.28, 2.41, 2.68, 2.79, 2.86], "Zn56–O116": [2.04, 2.06, 2.17, 2.58, 2.89, 2.99, 2.9], "Zn56–O260": [2.94, 2.92, 2.62, 2.29, 2.1, 2.08, 2.11], "O93–H261": [0.98, 0.96, 0.98, 1.71, 2.24, 2.61, 2.82], "O116–H261": [2.4, 2.19, 1.66, 1.0, 0.97, 0.97, 0.97]}}, "r²SCAN": {"distance_along_it_angstrom": [0.0, 0.98, 2.08, 2.95, 3.75, 4.83, 5.59], "uncorrected_energy_eV": [0.0, 0.16, 0.46, 1.06, 0.95, 0.83, 0.81], "lengths_angstrom": {"Ga1–O93": [2.11, 2.7, 3.12, 3.37, 3.6, 3.65, 3.66], "Ga6–O93": [4.02, 3.48, 3.0, 2.64, 2.22, 2.17, 2.16], "Ga7–O107": [2.87, 2.88, 2.88, 2.85, 2.79, 2.7, 2.23], "Ga13–O231": [3.03, 2.82, 2.69, 2.53, 2.29, 2.21, 2.19], "In25–O69": [3.32, 3.4, 3.42, 3.3, 3.14, 2.62, 2.38], "In25–O116": [2.28, 2.24, 2.25, 2.38, 2.44, 2.56, 2.69], "Ga30–O83": [2.53, 2.53, 2.48, 2.37, 2.34, 2.25, 2.22], "In32–O93": [3.51, 3.25, 3.03, 2.86, 2.37, 2.29, 2.27], "Ga40–O123": [2.05, 2.11, 2.16, 2.2, 2.26, 2.36, 2.5], "Zn43–O96": [2.68, 2.78, 2.81, 2.8, 2.74, 2.45, 2.27], "Zn52–O124": [2.05, 2.17, 2.26, 2.31, 2.55, 2.72, 2.74], "Zn56–O116": [2.04, 2.06, 2.19, 2.52, 2.88, 2.99, 2.94], "Zn56–O260": [2.94, 2.94, 2.62, 2.34, 2.11, 2.08, 2.1], "O93–H261": [0.98, 0.97, 0.98, 1.61, 2.18, 2.7, 2.81], "O116–H261": [2.4, 2.24, 1.72, 1.03, 0.97, 0.98, 0.98]}}}, "hydrogen's_vibrations_in_r²SCAN": {"moving_atoms_with_all_others_held": ["H261"], "harmonic_modes_per_cm": {"start": [956, 1035, 3314], "top": [994, 1323, 2383], "end": [742, 1065, 3374]}, "note": "The top's unstable mode needs atoms that are held here, so it isn't among these, and the top's zero-point term keeps a mode too many.", "zero_point_energy_to_add_eV": {"barrier": {"H": -0.037, "D": -0.027}, "reverse_barrier": {"H": -0.03, "D": -0.021}, "reaction_energy": {"H": -0.008, "D": -0.005}}}, "rates": {"about": "Estimates as (kT/h) exp(−barrier/kT), with any zero-point term above, and with no entropy or tunnelling. They are for atoms that already lie as at that end, so the supply of a reactant isn't in them. A barrier under 0.15 eV has none, nor has a path with no top between its ends, or an end that is held or that lies over a dip. The isotope ratio is from the harmonic partition functions of the modes above. An error of 0.1 eV is a factor of 18 at 125 °C, and of 6 at 400 °C.", "forward at 125 °C": {"log10_per_second": {"HSE06": -1.3, "HISS": -2.7, "r²SCAN": -0.3}, "spread_in_decades": 2.4, "rate_over_that_with_D_for_every_moving_H": 1.4}, "forward at 400 °C": {"log10_per_second": {"HSE06": 4.7, "HISS": 3.9, "r²SCAN": 5.3}, "spread_in_decades": 1.4, "rate_over_that_with_D_for_every_moving_H": 1.2}, "reverse at 125 °C": {"log10_per_second": {"HSE06": 10.6, "HISS": 10.9, "r²SCAN": 10.0}, "spread_in_decades": 0.9, "rate_over_that_with_D_for_every_moving_H": 1.4}, "reverse at 400 °C": {"log10_per_second": {"HSE06": 11.8, "HISS": 11.9, "r²SCAN": 11.4}, "spread_in_decades": 0.5, "rate_over_that_with_D_for_every_moving_H": 1.2}}, "electrons_in_HSE06": {"gap of amorphous InGa₃Zn₂O₈, eV": 2.86, "start": {"iao_charges": {"H261": 0.36, "O93": -0.74, "O116": -0.91}}, "top": {"iao_charges": {"H261": 0.34, "O93": -0.88, "O116": -0.76}}, "end": {"iao_charges": {"H261": 0.35, "O93": -0.82, "O116": -0.74}}}, "ends_in_HSE06": {"start": [{"atom": "H261", "bonds_angstrom": {"O93": 0.977}}, {"atom": "O93", "bonds_angstrom": {"H261": 0.977, "Ga1": 2.097, "In24": 2.207, "In37": 2.257}, "bond_angles_degrees": [95.8, 97.7, 100.1, 100.7, 102.9, 148.8]}, {"atom": "O116", "bonds_angstrom": {"Ga30": 1.877, "Zn56": 2.04, "In25": 2.29, "In37": 2.338}, "bond_angles_degrees": [88.4, 100.8, 107.0, 111.7, 121.6, 127.0]}], "end": [{"atom": "H261", "bonds_angstrom": {"O116": 0.971}}, {"atom": "O93", "bonds_angstrom": {"Ga6": 2.16, "In24": 2.163, "In37": 2.178, "In32": 2.264}, "bond_angles_degrees": [94.4, 97.3, 97.7, 99.0, 125.3, 132.3]}, {"atom": "O116", "bonds_angstrom": {"H261": 0.971, "Ga30": 1.912, "In37": 2.321}, "bond_angles_degrees": [99.4, 119.0, 133.0]}]}, "near_atoms_in_HSE06_angstrom": {"start": {"H261": [-1.59, -0.47, -0.06], "O116": [0.35, 0.76, 0.6], "O93": [-1.47, -0.56, -1.03], "Zn56": [0.55, -1.26, 0.75], "In37": [-0.45, 1.4, -1.5], "Ga30": [-0.61, 1.14, 2.17], "O118": [2.09, -1.3, -0.45], "O240": [1.63, 0.93, -1.88], "O185": [-2.17, 0.21, 1.64], "In25": [2.4, 1.59, 0.0], "O83": [1.0, -0.81, 2.68], "O253": [-0.7, -2.73, 0.51], "O124": [-2.55, 1.7, -1.15], "Ga6": [2.32, -1.03, -2.31], "In24": [-1.62, -2.73, -1.35], "O115": [-1.4, 2.81, 1.55], "Ga14": [-3.07, 1.64, 0.67], "O220": [-0.11, 3.42, -0.93], "O66": [1.62, 3.04, 1.32], "O65": [3.6, 0.43, 1.36], "Ga1": [-3.45, -0.06, -1.53], "O70": [-1.07, 0.97, -3.51], "O77": [-3.61, -1.9, -1.45], "O75": [1.64, -0.37, -4.03], "O260": [2.55, -3.13, 1.81], "In32": [-0.51, -0.88, -4.4], "O231": [-0.59, -2.45, -3.07], "Zn52": [-3.3, 3.16, -2.39], "O69": [2.5, 4.64, -1.3], "O123": [3.87, -3.58, -1.02], "Zn43": [3.81, 3.66, -2.5], "Ga40": [-5.27, -2.79, -1.35], "Ga13": [-1.68, -5.26, -3.46], "O96": [-4.83, 3.21, -3.59]}, "top, those over 0.1 Å from the start": {"H261": [0.0, 0.0, 0.0], "O93": [-0.32, -0.73, -1.51], "Zn56": [0.82, -1.79, 0.95], "In37": [-0.39, 1.4, -1.75], "Ga30": [-0.61, 0.98, 2.24], "O118": [2.2, -1.26, -0.31], "O240": [1.77, 1.01, -1.87], "O185": [-2.18, 0.12, 1.73], "O253": [-0.69, -2.85, 0.54], "O124": [-2.46, 1.41, -1.11], "Ga6": [2.11, -0.96, -2.21], "In24": [-1.42, -2.53, -1.38], "O115": [-1.39, 2.67, 1.58], "Ga14": [-3.0, 1.53, 0.71], "O66": [1.6, 2.92, 1.33], "Ga1": [-3.66, 0.03, -1.57], "O70": [-1.21, 1.06, -3.65], "O77": [-3.43, -1.75, -1.36], "O75": [1.51, -0.34, -4.02], "In32": [-0.6, -0.9, -4.3], "O231": [-0.9, -2.75, -3.37], "Zn52": [-3.26, 3.23, -2.48], "Ga40": [-5.07, -2.77, -1.32], "Ga13": [-1.68, -5.13, -3.45]}, "end, those over 0.1 Å from the start": {"H261": [0.98, 0.1, 0.43], "O93": [-0.14, -0.92, -1.95], "Zn56": [0.78, -2.01, 1.07], "In37": [-0.34, 1.22, -1.59], "Ga30": [-0.55, 0.89, 2.28], "O118": [2.04, -1.31, -0.26], "O240": [1.81, 1.07, -1.82], "O185": [-2.16, 0.08, 1.83], "In25": [2.59, 2.18, -0.2], "O83": [0.9, -0.77, 2.67], "O253": [-0.81, -2.84, 0.54], "O124": [-2.35, 1.23, -0.98], "Ga6": [2.01, -0.97, -2.18], "In24": [-1.38, -2.61, -1.43], "O115": [-1.36, 2.63, 1.62], "Ga14": [-2.97, 1.43, 0.78], "O220": [-0.09, 3.3, -0.94], "O65": [3.57, 0.55, 1.29], "Ga1": [-3.64, 0.03, -1.55], "O70": [-1.15, 1.1, -3.56], "O77": [-3.37, -1.76, -1.39], "O260": [2.4, -3.17, 1.75], "In32": [-0.55, -0.94, -4.18], "O231": [-1.01, -2.96, -3.44], "Zn52": [-3.29, 3.39, -2.6], "O69": [2.54, 4.3, -1.25], "O123": [3.72, -3.76, -0.99], "Zn43": [4.15, 3.65, -2.69], "Ga40": [-5.01, -2.74, -1.33], "Ga13": [-1.61, -5.07, -3.45], "O96": [-4.89, 3.35, -3.67]}}, "other_routes_in_r²SCAN": ["Its top lies 0.16 eV over the given one's."], "run_times": ["r²SCAN relaxation in our DFT code (260 atoms): 227 s on 16 vCPUs (AMD EPYC).", "r²SCAN single point with a search for lower states in our DFT code, 4 runs (260 to 261 atoms): 201 to 286 s each on 32 vCPUs (AMD EPYC).", "sketches of the reaction's routes from a model of springs: 4 s on 2 vCPUs (AMD EPYC).", "searches for saddles and their ends with a learned potential, and not DFT (261 atoms): 26 s on one shared H100.", "r²SCAN single point in our DFT code, 2 runs (261 atoms): 90 to 109 s each on 16 vCPUs (AMD EPYC).", "r²SCAN relaxation of a reaction's end in our DFT code, 4 runs (261 atoms): 210 to 318 s each on 16 vCPUs (AMD EPYC, Intel Xeon).", "r²SCAN elastic band in our DFT code, 2 runs (261 atoms): 833 to 933 s each on 32 vCPUs (AMD EPYC).", "HSE06 relaxation in our DFT code (260 atoms): 405 s on 32 vCPUs (AMD EPYC).", "HSE06 single point with a search for lower states in our DFT code (260 atoms): 1,134 s on 32 vCPUs (AMD EPYC).", "HSE06 relaxation of a reaction's end in our DFT code (261 atoms): 28 s on one H100.", "HSE06 relaxation of a reaction's end in our DFT code (261 atoms): 28 s on one H200.", "HSE06 elastic band in our DFT code (261 atoms): 137 s on one H200.", "HSE06 single point with a search for lower states in our DFT code, 3 runs (261 atoms): 61 to 64 s each on one H200.", "HISS single point with a search for lower states in our DFT code, 3 runs (261 atoms): 80 to 86 s each on one H200.", "HISS single point with a search for lower states in our DFT code (260 atoms): 1,857 s on 32 vCPUs (Intel Xeon).", "r²SCAN displacements of hydrogen in our DFT code, 3 runs (261 atoms): 345 to 402 s each on 16 vCPUs (AMD EPYC)."]}